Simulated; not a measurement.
{"formula": "BaTb2S4", "space_group": "Pnma", "property": "point defect", "of": {"defect": "Zr on Tb's site", "site": ["Tb", "4c", 0.0781, 0.25, 0.8979]}, "method": {"name": "r²SCAN+rVV10 supercell at one k-point, searched from several starting structures in PBEsol, corrected for its size, and set against HSE06's band edges", "program": "VASP 6.6.1, with our DFT code for the band edges and the permittivity, and pydefect 0.10.1 for the correction"}, "notes": ["Charges from +1 to −1 were calculated, in a supercell of 84 atoms whose images lie 12.1 Å apart. There, at one mean-value k-point, away from Γ, VASP relaxed twelve defect structures with PBEsol, and then, with r²SCAN+rVV10, the best at each charge that the defect held. A relaxation stops, often at its first step in the second functional, once it is predicted to gain under 4 meV more in the first or 8 meV in the second, and that gain is counted. One that runs out of steps may have up to 50 meV left. The size correction (after Kumagai and Oba) uses a static permittivity of 13.7 to 15.5 by axis. Of two sites it is on the one that is lowest at a charge of +1, by 0.18 eV in PBEsol. Its other charges were started only there, and on another site its levels may differ.", "The remaining notes are on the crystal's structure and ground state.", "Tb is calculated as trivalent, with its 4f electrons held in the core, so their moment and levels are left out. Its PAW file is pslibrary's, regenerated with an added f projector that was set by agreement with VASP.", "The gap in r²SCAN+rVV10 is usually too narrow, but the 4f levels that are left out, above all Pr's and Tb's, can really lie inside a wide gap, and make the real one narrower still."], "caution": "Some of these results are doubtful; see the notes after them.", "values": {"host_band_gap_eV": 2.58, "stable_charges": [1, 0], "further_charges_may_be_stable": true, "transition_levels": [{"charges": "+1/0", "above_valence_band_eV": 2.28, "below_conduction_band_eV": 0.3, "kind": "electron localised at the defect"}], "formation_energy_with_fermi_level_at_valence_band_top_eV": {"+1": -1.94, "0": 0.33, "-1": 3.58}, "formation_energy_with_fermi_level_in_mid_gap_eV": -0.65, "growth_for_these_energies": {"favours_the_defect": "most", "chemical_potentials_from_elements_at_0_K_eV": {"Zr": -1.99, "Tb": -3.46}, "in_equilibrium_with": ["solid ZrS (structure by analogy)", "solid BaZrS₃ from the Materials Project"]}, "unpaired_electrons_outside_4f_shells": {"+1": 0, "0": 1}, "capture_of_a_carrier": {"charge_before": 0, "captures": "hole", "zero_phonon_line_eV": 2.28, "relaxation_energy_eV": 0.34, "mean_phonon_energy_meV": 33, "huang_rhys_factor": 10.3, "classical_barrier_to_nonradiative_capture_eV": 2.74, "emission_peak_if_radiative_eV": 1.93, "emission_width_at_300_K_eV": 0.33}}, "structure": {"cell": {"a": 12.22, "b": 4.044, "c": 14.525}, "sites": [["Ba", "4c", 0.2432, 0.25, 0.1614], ["Tb", "4c", 0.0697, 0.25, 0.392], ["Tb", "4c", 0.0781, 0.25, 0.8979], ["S", "4c", 0.0808, 0.25, 0.5781], ["S", "4c", 0.2916, 0.25, 0.8345], ["S", "4c", 0.3737, 0.25, 0.5229], ["S", "4c", 0.4791, 0.25, 0.2827]], "relaxed_in": "r²SCAN+rVV10", "starting_structure": "a calculated one from the Materials Project"}, "ground_state": {"method": "r²SCAN+rVV10", "program": "our DFT code", "energy_above_hull_meV_per_atom": 0, "magnetic_order_without_4f_moments": "none"}, "notes_on_the_results": {"notes": ["Aligned by the mean electrostatic potential, HSE06's valence-band top lies 0.36 eV below r²SCAN+rVV10's, and its conduction-band bottom 0.18 eV above r²SCAN+rVV10's, whose gap is 2.04 eV with the supercell's settings. The 4f electrons of Tb are held in the core, so any band edge, level or trapping that they would bring is left out. Unless it is said below, a deep level stays put while those edges move, so its depth changes by that edge's shift.", "At the level (+1/0) the electron is localised on a single Zr (one with 6 S neighbours). Its energy is taken from the orbital that it fills, in the distorted cell with that orbital empty, since r²SCAN would spread it out, and moves with the conduction-band bottom from r²SCAN to HSE06. It isn't known whether the defect can turn negative, since no starting structure put a second electron into the first one's distortion.", "At a charge of +1, it has 6 S at 2.56 to 2.65 Å, where Tb had 6 S at 2.72 to 2.78 Å. At a charge of 0 the defect has the localised electron. 60% of its orbital is on one Zr, with 12% in all on two Tb nearby. The Zr's 6 bonds to S, of 2.56 to 2.65 Å, lengthen by between 0.02 and 0.08 Å.", "At a charge of 0 the defect can capture a hole from the valence-band top, which frees 2.28 eV. The atoms then move, by 1.8 amu^½ Å in mass-weighted distance, and give 0.34 eV to phonons, so the emission peaks at 1.93 eV. Of that relaxation, 0.16 eV is the correction for the cell's size, mostly for the ions' polarisation beyond it. The motion and its forces are only those within the cell. By the forces that set off that motion, the phonons' mean energy is 33 meV, and so the Huang–Rhys factor is 10. That makes the band 0.25 eV wide at half its height in the cold, and 0.33 eV at 300 K. The two states' parabolas cross 2.7 eV up, which is the classical barrier to capture without light. Any error in HSE06's gap passes into these energies. Stiff modes rule the phonons' mean energy, so the Huang–Rhys factor is a lower bound. In our tests in GaN, this method's emission peaks were 0.15 to 0.9 eV too low.", "Where Zr has a partly filled d or f shell, its levels are less sure, since r²SCAN misplaces such a shell. At a charge of −1 the extra electrons spread widely from each of the search's usual starting structures that settled in PBEsol, whose conduction band lies too low. So four distorted starting structures were relaxed again at a k-point where that band lies 0.69 eV higher. None gave a settled structure with those electrons localised in the gap. A DX centre isn't ruled out.", "With the Fermi level less than 1.94 eV above the valence-band top its energy is below zero, so it would form until it had pushed the Fermi level back.", "At a charge of −1, where it isn't stable, the last carriers may be the band's own, which only so small a cell holds near the defect. Only the nearest neighbours are listed, so longer bonds may be left out. HSE06 often makes so wide a gap too narrow, by a few tenths of an eV or, in the widest, by over 2 eV, so levels may lie further from one edge or both than is given, and one just inside the true gap may be missed. The edges' error also passes into the formation energies of charged states, and of those with a shallow or localised carrier."], "on_the_method": {"known_error": "Twenty donors' levels were 0.15 eV from measured ones on average, but the seven deeper than 0.1 eV were 0.4 off and the worst 1.4; formation energies were 0.5 eV off for Schottky and Frenkel pairs, nearly all in halides, and a like calculation of neutral oxygen vacancies was 0.8 eV off."}}, "run_times": {"this_property": ["Our DFT code, r²SCAN single point (28 atoms, 12 k-points): 29 s on 4 vCPUs (Intel Xeon).", "Our DFT code, r²SCAN single point (28 atoms, 81 k-points): 12 s on 16 vCPUs (Intel Xeon).", "Our DFT code, r²SCAN single point with band energies (28 atoms, 12 k-points, bands at 45 k-points): 22 s on 16 vCPUs (Intel Xeon).", "Our DFT code, r²SCAN single point with band energies, 2 runs (28 atoms, bands at 4 k-points): 35 s (24 k-points) and 40 s (12 k-points) on 4 vCPUs (Intel Xeon).", "Our DFT code, HSE06 single point (28 atoms, 12 k-points): 2.6 min on 32 vCPUs (Intel Xeon).", "Our DFT code, r²SCAN DFPT Γ-point phonons, permittivity and Born charges with their ground state (28 atoms, 24 k-points, 160-point k-mesh for the field's response in a reduced basis): 34 min on 16 vCPUs (Intel Xeon).", "pydefect, finite-size charge corrections, 18 runs: 2 to 4 s each on 4 vCPUs (AMD EPYC), summing to 51 s.", "Its runs, timed or not, include those on the perfect crystal, and any on an element, but not those behind its hull of competing phases."]}}